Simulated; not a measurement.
{"formula": "SrPtGeO5", "space_group": "C2/c", "property": "orbital make-up of the electronic states", "method": {"name": "r²SCAN, with Löwdin's projections of the states", "program": "our DFT code", "known_error": "In our tests on 61 crystals, our DFT code and VASP agreed within 0.05 eV on a centre and 1 point on a share nine times in ten, but another choice of orbitals often changes a share by 10 to 60% of itself, and typically moves a centre by 0.1 eV, or by 0.3 for an early metal's d and 0.7 for a metal's p."}, "notes": ["Our DFT code projects the states on free atoms' orbitals, made orthogonal by Löwdin's method, and our own script averages over energy, so counts and shares are approximate.", "A shell's centre is the mean energy of the middle 80% of its filled states, over all its element's atoms, and its marks are the means around their 10% and 90% points. Its count includes its share of the bonds, so a formally empty shell has one too.", "What a shell has below the lowest energy that is counted, as in the 2s bands of N, O and F, is left out, so its count can be short.", "Energies are from the valence-band top, and states are counted down to −12 eV, or −17 for Ge 4s. A shell may have gaps between its marks, so its centre is a mean and needn't be a level. Weight in a distant band can pull a mark far out, and the centre too.", "The shares of the highest filled and the lowest empty state are means over any states that are degenerate with them. Those within 0.3 eV can differ, since a flatter band nearby can outweigh that state.", "The rest of the states lies in shells that aren't named, such as most elements' outer s, or in no orbital, as between the atoms. Most metals' empty p shells aren't projected on, so their neighbours' counts and shares take in part of that weight.", "The empty d shell of Sr is projected on for the shares, and not for the counts.", "The d shell of Sr is wide enough to take in part of the neighbours' states, so its weight in the filled states can be too high.", "These states are calculated without spin–orbit coupling, which would split Pt 5d."], "caution": "The crystal's structure or ground state is in some doubt; see the notes after the results.", "values": {"filled_shells": {"Pt 5d": {"electrons_per_atom": 7.6, "centre_eV": -4.45, "lower_mark_eV": -7.5, "upper_mark_eV": -1.3}, "Ge 4s": {"electrons_per_atom": 0.6, "centre_eV": -9.23, "lower_mark_eV": -9.9, "upper_mark_eV": -5.0}, "Ge 4p": {"electrons_per_atom": 1.0, "centre_eV": -6.1, "lower_mark_eV": -7.7, "upper_mark_eV": -3.1}, "O 2p": {"electrons_per_atom": 5.0, "centre_eV": -4.39, "lower_mark_eV": -7.6, "upper_mark_eV": -1.9}}, "shares_within_0.3_eV_of_the_valence_band_top_percent": {"O 2p": 61, "Pt 5d": 34, "Sr 4d": 2, "Ge 4p": 1, "the rest": 2}, "shares_within_0.3_eV_of_the_conduction_band_bottom_percent": {"Pt 5d": 47, "O 2p": 30, "Ge 4s": 5, "Sr 4d": 3, "Ge 4p": 3, "the rest": 13}, "shares_of_the_highest_filled_state_percent": {"O 2p": 62, "Pt 5d": 34, "Sr 4d": 2, "Ge 4p": 1, "the rest": 2}, "shares_of_the_lowest_empty_state_percent": {"Pt 5d": 47, "O 2p": 27, "Ge 4s": 6, "Sr 4d": 4, "Ge 4p": 3, "the rest": 14}}, "structure": {"cell": {"a": 6.787, "b": 9.234, "c": 7.28, "beta": 115.48}, "sites": [["Sr", "4e", 0, 0.3403, 0.25], ["Pt", "4a", 0, 0, 0], ["Ge", "4e", 0, 0.6944, 0.25], ["O", "4e", 0, 0.085, 0.25], ["O", "8f", 0.1033, 0.2029, 0.6077], ["O", "8f", 0.1911, 0.4263, 0.9293]], "relaxed_in": "r²SCAN", "starting_structure": "a calculated one from the Alexandria database"}, "ground_state": {"method": "r²SCAN", "program": "our DFT code", "energy_above_hull_meV_per_atom": 34, "magnetic_order": "none"}, "notes_on_the_results": {"notes": ["The remaining notes are on the crystal's structure and ground state.", "In our tests on compounds of Rh, Ir, Pd, Pt or Au with oxygen or a halogen, so narrow a gap in r²SCAN was typically 45 to 65% narrower than HSE06's, which may itself be too wide."]}, "run_times": {"this_property": ["Our DFT code, r²SCAN single point with density of states, 2 runs (16 atoms, 180 k-points, 1,089-point k-mesh for the density of states): 32 to 40 s each on 16 vCPUs (AMD EPYC).", "Of these, the runs added for the analysis of the shells (methods run: r²SCAN) used 11 vCPU-minutes.", "Of these, the runs added for the analysis of the band edges (methods run: r²SCAN) used 8.5 vCPU-minutes.", "A calculation may also rest on runs that weren't added for it."]}}